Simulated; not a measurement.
{"formula": "Pd3As2S8", "space_group": "P-3m1", "property": "one free layer's structure and bands, and the energy to peel it off the crystal", "method": {"name": "r²SCAN+rVV10, with HSE06 for the gap that is marked so", "program": "dft", "known_error": "In our tests its exfoliation energies lay within the wide scatter of measurements for three crystals and 35% under the one measurement for a fourth, the gaps of 11 monolayers were on average a fifth narrower than tunnelling spectra give on a substrate (which itself narrows them), and the ionisation energies of three dichalcogenides were within 0.15 eV of the usual values on a substrate, so that with the narrow gaps their affinities came out 0.4 to 0.6 eV too large, while wide-gap BN's ionisation energy was 1.5 eV too small. Those tests were all without HSE06."}, "notes": ["The layer's values leave out spin–orbit coupling.", "The layer was relaxed with about 14 Å of vacuum between its images, keeping its symmetry, and wasn't tested for distortions or unstable vibrations. Its cell is converged to about 0.3% by its stress, with any steps made between relaxations in fixed cells.", "The space group and the ground state are the bulk crystal's, as are the sizes of the errors in the later notes, though their warnings about the method hold for the layer too.", "The remaining notes are on the crystal's structure and ground state.", "The gap in r²SCAN+rVV10 is typically 20 to 30% too narrow, by our tests."], "caution": "Some of these results are doubtful; see the notes after them.", "structure": {"free_layer": {"layer_group_in_its_standard_setting": "p-3m1", "cell": {"a": 6.901, "b": 6.901, "gamma": 120.0}, "columns": ["element", "x", "y", "height_Å"], "atoms": [["Pd", 0.0, 0.5, 0.0], ["Pd", 0.5, 0.0, 0.0], ["Pd", 0.5, 0.5, 0.0], ["As", 0.3333, 0.6667, -2.573], ["As", 0.6667, 0.3333, 2.573], ["S", 0.3333, 0.6667, -4.585], ["S", 0.1756, 0.3512, -1.316], ["S", 0.1756, 0.8244, -1.316], ["S", 0.6488, 0.8244, -1.316], ["S", 0.3512, 0.1756, 1.316], ["S", 0.8244, 0.1756, 1.316], ["S", 0.8244, 0.6488, 1.316], ["S", 0.6667, 0.3333, 4.585]], "relaxed_in": "r²SCAN+rVV10"}, "bulk_crystal": {"cell": {"a": 6.901, "c": 7.436}, "sites": [["Pd", "3e", 0.5, 0, 0], ["As", "2d", "1/3", "2/3", 0.3429], ["S", "2d", "1/3", "2/3", 0.6177], ["S", "6i", 0.1751, 0.8249, 0.1769]], "relaxed_in": "r²SCAN+rVV10", "starting_structure": "a calculated one from the Open Quantum Materials Database"}}, "values": {"exfoliation_energy_meV_per_Å2": 28.1, "exfoliation_energy_meV_per_atom": 89, "layer_band_gap_eV": 1.77, "layer_gap_is_direct": null, "layer_least_direct_gap_eV": 1.81, "layer_least_direct_gap_at": "Γ", "layer_band_gap_hse06_eV": 2.55, "layer_ionisation_energy_eV": 6.74, "layer_electron_affinity_eV": 4.97, "layer_magnetic_order": "none", "layer_thickness_between_outermost_nuclei_Å": 9.17, "layer_strain_when_freed_percent": 0.0, "layer_spacing_in_the_crystal_Å": 7.44, "shortest_contact_between_layers_Å": 3.47}, "ground_state": {"method": "r²SCAN+rVV10", "program": "dft", "energy_above_hull_meV_per_atom": 91, "magnetic_order": "none"}, "notes_on_the_results": {"notes": ["The layer's gap comes out indirect, with its valence top at M and its conduction bottom at Γ, but by under 0.1 eV, too little for the method to settle.", "In HSE06, by the DFT code, at the same positions and without spin–orbit coupling, the layer's gap is 2.55 eV, indirect by 0.20 eV. The crystal's gap in HSE06 is 2.08 eV.", "The shortest contact between the crystal's layers is Pd–S, which may be partly a chemical bond, unlike those in the van der Waals crystals of our tests."]}, "run_times": {"this_property": ["r²SCAN+rVV10 single point, 3 runs (13 atoms): from 11 s (4×4×4 k-mesh) to 15 s (16 k-points, cell with vacuum) on 4 vCPUs (AMD EPYC), summing to 38 s.", "r²SCAN+rVV10 single point (13 atoms, 4×4×4 k-mesh): 5 s on 16 vCPUs (AMD EPYC).", "r²SCAN+rVV10 relaxation in a fixed cell, 2 runs (13 atoms, 16 k-points, cell with vacuum): 10 s (5 steps) and 11 s (7 steps) on 16 vCPUs (AMD EPYC).", "r²SCAN+rVV10 single point with band energies, 2 runs (13 atoms, 16 k-points, cell with vacuum): 6 s (bands at 14 k-points) and 9 s (bands at 16 k-points) on 16 vCPUs (AMD EPYC).", "HSE06 single point with band energies (13 atoms, 16 k-points, bands at 3 k-points, cell with vacuum): 27 s on 32 vCPUs (AMD EPYC).", "HSE06 single point with band energies (13 atoms, 4×4×4 k-mesh, bands at 3 k-points): 33 s on 16 vCPUs (AMD EPYC).", "Together these used 37 vCPU-minutes."]}}